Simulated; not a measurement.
{"formula": "Ba7As3", "space_group": "P6_3mc", "property": "relaxed structure and formation energy", "method": {"name": "r²SCAN+rVV10", "program": "dft", "known_error": "On compounds with a large volume per atom in our tests, it missed measured formation enthalpies by 0.06 eV per atom and volumes by 1.7% on average. Its competing phases and elements may have used any of our builds. Put on one zero, their energies agreed within 0.13 meV per atom in nine of ten, but about one magnetic run in fifty ended in another state."}, "notes": ["A learned potential took the relaxation's first steps, and DFT finished it. No distortion of lower symmetry was looked for, except any that an order of spins or orbitals brings, so the crystal may be unstable against one.", "A label such as Ba1 counts that element's sites, in the structure's order.", "The formation energy is relative to bcc Ba and grey As.", "Our list of phases has no other structure of this formula, so none was compared.", "r²SCAN+rVV10 can choose the wrong magnetic order, or give one to a crystal that really has none."], "structure": {"cell": {"a": 11.437, "c": 7.39}, "sites": [["Ba", "2b", "1/3", "2/3", 0], ["Ba", "6c", 0.1229, 0.8771, 0.2009], ["Ba", "6c", 0.4615, 0.5385, 0.5197], ["As", "6c", 0.1886, 0.8114, 0.7834]], "relaxed_in": "r²SCAN+rVV10", "before_relaxation": {"source": "a calculated one from the Open Quantum Materials Database", "space_group": "P6_3mc", "cell": {"a": 11.498, "c": 7.542}, "sites": [["Ba", "2b", "1/3", "2/3", 0], ["Ba", "6c", 0.1222, 0.8778, 0.1995], ["Ba", "6c", 0.4614, 0.5386, 0.5206], ["As", "6c", 0.1903, 0.8097, 0.7832]]}}, "values": {"formation_energy_eV_per_atom": -1.015, "energy_above_hull_meV_per_atom": 15, "cohesive_energy_eV_per_atom": 3.49, "band_gap_eV": 0.08, "gap_is_direct": false, "least_direct_gap_eV": 0.11, "density_g_per_cm3": 4.71, "volume_Å3_per_atom": 41.86, "magnetic_order": "antiferromagnetic", "kind_of_order_is_decided_in_this_method": true, "net_moment_μB_per_formula_unit": 0.0, "dimensions_of_bonding": 3, "is_polar": true, "nearest_neighbours_Å": {"Ba–As": 3.28}, "neighbours": {"Ba1": "3 As at 3.28 Å [BaAs₃, with angles of 98°]", "Ba2": "3 As (2 at 3.34 and 1 at 3.35 Å) [BaAs₃, with angles of 104 and 151°]", "Ba3": "4 As (2 at 3.34 and 2 at 4.02 Å, the nearest two 96° apart) and 3 Ba (2 at 4.00 and 1 at 4.07 Å) [BaAs₄, all to one side, with angles of 76, 91, 96 and 158°]", "As": "8 Ba (6 at 3.28 to 3.35 and 2 at 4.02 Å)"}, "lowest_mixture_of_other_formulas": [{"formula": "Ba5As3", "space_group": "P6_3/mcm", "share_of_atoms": 0.8, "formation_energy_eV_per_atom": -1.288, "structure_is_from": "the Materials Project"}, {"formula": "Ba", "share_of_atoms": 0.2}], "energy_above_that_mixture_meV_per_atom": 15}, "notes_on_the_results": {"notes": ["The hull is built from a list of measured and predicted phases of these elements, in the same method. Most of those were relaxed by a learned potential and then loosely by DFT, which in a few left the potential's cell as it was. Unlike the crystal, the competing phases and elements weren't searched for opposed orders of spins that no one atom holds, which could lower some of them.", "Through its 3 As, Ba1 shares edges with 6 Ba, and corners with 9 Ba (Ba–As–Ba 84 to 138°). Through its 3 As, Ba2 shares edges with 2 Ba, and corners with 17 Ba (Ba–As–Ba 72 to 142°). Through its 4 As, Ba3 shares edges with 6 Ba, and corners with 16 Ba (Ba–As–Ba 72 to 142°).", "The relaxed crystal is itself among the listed phases, one from OQMD.", "Each spin is spread over several atoms or lies between them. The spin density's absolute value adds up to 2.95 μB per formula unit, and the moments within atomic spheres, without their signs, to 0.26. The state that counts as parallel spins has a net moment of 1.00 μB per formula unit, though part of that state's own spin density is opposed, so that its absolute value adds up to 2.91.", "The band gap is indirect, from H to Γ. The least direct gap lies at Γ.", "Its gap is about as narrow as the smearing of its occupations, which may have narrowed it somewhat."]}, "run_times": {"relaxation_and_ground_state": ["The learned potential PET-MAD, first guess at the structure, which DFT may not use (20 atoms): 11 s on 4 vCPUs (Intel Xeon).", "r²SCAN+rVV10 single point, 2 runs (20 atoms): 45 s (45 k-points, light settings) and 53 s (12 k-points, spin-polarised) on 4 vCPUs (Intel Xeon).", "r²SCAN+rVV10 single point, 7 runs (20 atoms, 45 k-points, spin-polarised, light settings): 16 to 52 s each on 16 vCPUs, summing to 3.1 min.", "r²SCAN+rVV10 relaxation, 7 runs (20 atoms): from 14 s (175 k-points, 2 steps) to 63 s (80 k-points, spin-polarised, 5 steps) on 16 vCPUs (AMD EPYC), summing to 4.5 min.", "r²SCAN+rVV10 single point, 15 runs (spin-polarised): from 26 s (20 atoms, 36 k-points, light settings) to 5.7 min (40 atoms, 32 k-points, light settings) on 16 vCPUs (Intel Xeon), summing to 34 min.", "r²SCAN+rVV10 relaxation, 2 runs (20 atoms, spin-polarised): 2.5 min (80 k-points, 5 steps) and 2.7 min (175 k-points, 2 steps) on 16 vCPUs (Intel Xeon).", "r²SCAN+rVV10 single point with band energies, 2 runs (20 atoms, 175 k-points, spin-polarised): 2.3 min (bands at 9 k-points) and 10 min (bands at 57 k-points) on 16 vCPUs (Intel Xeon).", "Together these used 16 vCPU-hours."]}}